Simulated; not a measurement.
{"title": "CF₄ breaking its C–F bond, on bare NiSi(010), in the setting Pnma, whose b is the shortest axis", "sort": "an etchant's dissociation", "process": "chemical etching, by neutral molecules or atoms in a vacuum, with no ions, light or solvent", "equation": "the surface + CF₄(g) → CF₃ (on 1 Ni) + F (on 1 Si)", "notation": "A star marks an atom that is bound to the rest of the solid, a dot a dangling bond, and (g) one molecule or atom in the gas.", "surface": "bare NiSi(010), in the setting Pnma, whose b is the shortest axis.", "molecules": ["CF₄, carbon tetrafluoride"], "series": [{"series": "A molecule breaks one of its bonds on a bare surface (the surface: bare NiSi(010), in the setting Pnma, whose b is the shortest axis)", "what_changes": "the etchant", "here": "CF₄"}, {"series": "A molecule breaks one of its bonds on a bare surface (the etchant: CF₄)", "what_changes": "the surface and its site", "here": "bare NiSi(010), in the setting Pnma, whose b is the shortest axis"}], "method": {"slab": "The slab was cut from the bulk crystal, with 5 atomic layers. The lowest 2 are held at the bulk's places. For this record DFT relaxed all but the 32 held atoms of the slab's 80 (Ni₄₀Si₄₀), in a periodic cell of 10.18 by 11.09 Å at 90° (1.13 nm²) that is 25 Å high.", "dft": "Plane-wave PAW DFT, with a cutoff of 570 eV (around which the plane waves fade out), a 3×3 mesh of k-points shifted from Γ by 0.5 and 0.5 of a step, Gaussian smearing of 0.2 eV and a dipole correction. Each gas is one molecule in a box, at the same cutoff. Structures were converged on r²SCAN+rVV10's own forces, to 0.03 eV/Å unless a doubt says otherwise, by our optimiser, in which a learned potential only chooses the next point. Each energy is then a single point with a search for lower electronic states, magnetic ones included. The values in rev-vdW-DF2 and RPBE are such single points on r²SCAN+rVV10's structures, and not those methods' own minima or saddles. RPBE has no dispersion term, so can put a state that dispersion binds, as it does a large adsorbed molecule, far too high. The values on a finer k-mesh are single points on the same structures.", "search": "Paths were searched with the potential PET-MAD (PET-MAD-S 1.6, learned from r²SCAN without spin), with D3(BJ) added. From 16 choices of reacting atoms it relaxed 108 poses with the bonds half made, tried to climb from 16 of them to saddles, and drove the bonds from 10 other starts, and found 9 paths, repeats included. The choices were of these sorts: with only F drawn to Si; with only F drawn to Ni; with F drawn to Ni and C to Si; with F drawn to Si and C to Ni; with F drawn to Si and C to Si; with F drawn to Ni and C to Ni. 2 of the lowest paths were then tried in DFT. The record gives one that runs downhill from the gas if there is one, and otherwise the lowest, preferring those without side reactions. Each saddle has a negative curvature in DFT, and was followed down on both sides. A lower path, or another reaction altogether, may exist. Any barrier between the gas and the path's start wasn't searched for in DFT. Beside those counts, a second search from 40 new starts, with another learned potential, offered DFT no further path. The lowest product was sought from poses of the whole gas, and then by 402 relaxations in another learned potential, with the fragments set down at random sites or as in like cases' products. DFT relaxed 2 of the forms that those searches gave. The times that are listed leave out those searches' runs on the potentials.", "zero_point_terms": "They are harmonic, from the vibrations of 14 atoms at and around the reacting bonds, with all the others held.", "warnings": "The optimiser's points go through the program's interface for dynamics, which can warn of a trajectory's energy whenever the search jumps to an unrelated structure. A real change of electronic state at a given structure shows against its single point, and is then listed as a doubt."}, "known_errors": ["This sort of step hasn't been checked against measurements. Where 17 saddles from the same search were set against experiments, mostly for small molecules on silicon and metals, r²SCAN+rVV10's energy from the gas was off by 0.38 eV on average (70% of their mean size), and too low in 16. In a related check of 14 measured bonds of H, O, Cl and I atoms to metals, r²SCAN+rVV10 overbound by a mean 12% (28% in the four with a halogen), where RPBE erred by 5%.", "In a random 44 steps with a whole barrier, a harder search from another seed moved that by a mean 0.04 eV (3%), and lowered no highest saddle by over 0.05 eV, but in two it found only a barrier 0.3 or 0.5 eV (5 or 48%) higher. Of eight with a partial or stray path, it lowered one by 1.05 eV (75% of those barriers' mean). Of 11 with no barrier, it gave a saddle in one. ", "Energies are electronic ones, extrapolated to no smearing, with no zero-point, thermal or entropy terms and no spin–orbit coupling. They hold for this slab and coverage, and the slab's size wasn't varied for this case."], "reacting_bonds": {"mechanism_searched": "One C–F bond parts. The halves were drawn towards open atoms of the surface, but are free to end anywhere, or to part further.", "site_and_mechanism": "with F drawn to Si and C to Ni", "bonds_to_break": ["F82–C81"], "pairs_that_the_search_drew_together": ["Si73–F82", "Ni65–C81"]}, "outcome": "One saddle was found on the path. The lowest product found with no other bond of the gas parted is CF₃ (on 1 Si) + F (on 1 Si).", "values": [{"quantity": "barrier", "definition": "The energy of the saddle less that of the path's start.", "eV": {"r²SCAN+rVV10": 1.16, "rev-vdW-DF2": 1.09, "RPBE": 1.31, "r²SCAN+rVV10 on a finer k-mesh": 1.16}, "agreement": "The slab's 2 methods with dispersion span 0.07 eV, or 6% of r²SCAN+rVV10's value.", "zero_point_term_to_add_eV": {"r²SCAN+rVV10": -0.05}}, {"quantity": "saddle's energy from the gas", "definition": "The energy of the saddle less that of the reactants apart. It's negative where the saddle lies below the gas's level.", "eV": {"r²SCAN+rVV10": 0.97, "rev-vdW-DF2": 0.96, "RPBE": 1.42, "r²SCAN+rVV10 on a finer k-mesh": 0.97}, "agreement": "The slab's 2 methods with dispersion agree on the sign, and span 0.01 eV, or 1% of r²SCAN+rVV10's value. RPBE, without dispersion, has the same sign as r²SCAN+rVV10.", "zero_point_term_to_add_eV": {"r²SCAN+rVV10": -0.04}}, {"quantity": "reverse barrier", "definition": "The energy of the saddle less that of the path's end.", "eV": {"r²SCAN+rVV10": 2.74, "rev-vdW-DF2": 2.52, "RPBE": 2.3, "r²SCAN+rVV10 on a finer k-mesh": 2.74}, "agreement": "The slab's 2 methods with dispersion span 0.22 eV, or 8% of r²SCAN+rVV10's value.", "zero_point_term_to_add_eV": {"r²SCAN+rVV10": -0.01}}, {"quantity": "largest rise", "definition": "Each method's own largest rise from one state to a later one, between the reactants and the products, among the states that it calculated. In r²SCAN+rVV10 it's from the path's start to the saddle.", "eV": {"r²SCAN+rVV10": 1.16, "rev-vdW-DF2": 1.09, "RPBE": 1.42, "r²SCAN+rVV10 on a finer k-mesh": 1.16}, "agreement": "The slab's 2 methods with dispersion span 0.07 eV, or 6% of r²SCAN+rVV10's value.", "zero_point_term_to_add_eV": {"r²SCAN+rVV10": -0.05}}, {"quantity": "adsorption energy", "definition": "The energy of the path's start less that of the reactants apart. It's negative where the gas binds, before it reacts. Only places near the reacting sites were searched.", "eV": {"r²SCAN+rVV10": -0.19, "rev-vdW-DF2": -0.14, "RPBE": 0.11, "r²SCAN+rVV10 on a finer k-mesh": -0.19}, "agreement": "The slab's 2 methods with dispersion agree on the sign, and span 0.05 eV, or 26% of r²SCAN+rVV10's value. RPBE, without dispersion, has the opposite sign to r²SCAN+rVV10.", "zero_point_term_to_add_eV": {"r²SCAN+rVV10": 0.01}}, {"quantity": "reaction energy", "definition": "The energy of the path's end less that of the reactants apart. It's negative where the step releases energy. The product is the minimum in which this path ends, and may not be the lowest.", "eV": {"r²SCAN+rVV10": -1.77, "rev-vdW-DF2": -1.56, "RPBE": -0.88, "r²SCAN+rVV10 on a finer k-mesh": -1.77}, "agreement": "The slab's 2 methods with dispersion agree on the sign, and span 0.21 eV, or 12% of r²SCAN+rVV10's value. RPBE, without dispersion, has the same sign as r²SCAN+rVV10.", "zero_point_term_to_add_eV": {"r²SCAN+rVV10": -0.03}}, {"quantity": "reaction energy to the lowest product found", "definition": "The energy of the same bond's splitting, to the lowest product of a separate search over sites and conformers, which a learned potential proposed and DFT relaxed. No path to that product was calculated. This case's series take this value. In it C81 is bonded to F84, F83, F85 and Si77; F82 is bonded to Si73.", "eV": {"r²SCAN+rVV10": -2.64, "rev-vdW-DF2": -2.34, "RPBE": -1.75, "r²SCAN+rVV10 on a finer k-mesh": -2.63}, "agreement": "The slab's 2 methods with dispersion agree on the sign, and span 0.30 eV, or 11% of r²SCAN+rVV10's value. RPBE, without dispersion, has the same sign as r²SCAN+rVV10."}], "rate_constants": {"about": "log₁₀ of rates in s⁻¹ over one saddle at one site, by harmonic transition-state theory. Each takes its method's energies, and r²SCAN+rVV10's quantum vibrations of the atoms that the zero-point terms cover, with those under 50 cm⁻¹ raised to that. The spread is that of the methods with dispersion. It isn't the whole error, since tunnelling, other paths, anharmonic motion and the other atoms' entropy are left out. None is given where a barrier is too low for the theory, or from a molecule that the method binds by under 3kT. They haven't been checked against measurements, and aren't rates of growth or etching.", "tables": [{"of": "From the gas over the saddle. It's for a free site and an ideal gas at 1 Torr, and holds while adsorbed molecules mostly desorb again. None is given where they would mostly fill the site.", "rates": [{"celsius": 25, "log10_per_second": {"r²SCAN+rVV10": -13.9, "rev-vdW-DF2": -13.7, "RPBE": -21.5}, "spread_in_decades": 0.2}, {"celsius": 250, "log10_per_second": {"r²SCAN+rVV10": -6.6, "rev-vdW-DF2": -6.5, "RPBE": -10.9}, "spread_in_decades": 0.1}, {"celsius": 600, "log10_per_second": {"r²SCAN+rVV10": -2.5, "rev-vdW-DF2": -2.4, "RPBE": -5.1}, "spread_in_decades": 0.1}]}, {"of": "From the path's start over the saddle. The molecule can desorb instead, so this doesn't rank gases by how readily they react.", "rates": [{"celsius": 25, "log10_per_second": {"r²SCAN+rVV10": -6.7, "rev-vdW-DF2": -5.5, "RPBE": null}, "spread_in_decades": 1.2}, {"celsius": 250, "log10_per_second": {"r²SCAN+rVV10": 1.5, "rev-vdW-DF2": null, "RPBE": null}}]}, {"of": "Backwards from the path's end over the saddle.", "rates": [{"celsius": 25, "log10_per_second": {"r²SCAN+rVV10": -33.0, "rev-vdW-DF2": -29.1, "RPBE": -25.4}, "spread_in_decades": 3.9}, {"celsius": 250, "log10_per_second": {"r²SCAN+rVV10": -12.8, "rev-vdW-DF2": -10.7, "RPBE": -8.6}, "spread_in_decades": 2.1}, {"celsius": 600, "log10_per_second": {"r²SCAN+rVV10": -2.2, "rev-vdW-DF2": -0.9, "RPBE": 0.4}, "spread_in_decades": 1.3}]}]}, "states": {"about": "All of these are r²SCAN+rVV10's, unless a key names another method. An atom's number is its place in the cell, and a bonded neighbour is any atom within about 1.3 times the sum of the covalent radii, which at a saddle can be a mere contact. Energies count from the surface before the step, with any arriving gas far away. An imaginary wavenumber is from DFT's curvature along a direction that the optimiser's model gave, so its size is a lower limit. Stiff vibrations are the harmonic ones above 1300 cm⁻¹, of the atoms around the reacting bonds alone. Bader's charges are left out where their basins were doubtful, and on a slab with covalent bonds between like atoms, where their signs can mislead. Löwdin's are on another scale, and are too positive by the electrons that their orbitals miss, as their mean shows. Atoms' moments are Hirshfeld's. Where a molecule has no bound empty level, its LUMO is a state of its box. A d band's centre is taken from 10 eV below the Fermi level to 5 eV above. The dipole is the whole cell's, and is positive where its positive end is on top.", "in_order": [{"state": "the surface before the step", "is": "a minimum", "bonded_neighbours_Å": {"Ni65": "Si57 2.27, Si78 2.33, Si73 2.34, Si61 2.35, Si74 2.62", "Si73": "Ni71 2.22, Ni65 2.34, Ni53 2.36, Ni49 2.36, Si61 2.46"}, "loewdin_charges_e": {"Ni65": 0.56, "Si73": -0.29, "mean of all atoms": 0.12}, "work_function_eV": 4.78, "d_band_centres_from_the_fermi_level_eV": {"Ni65": -2.03}, "dipole_e_Å": 0.1}, {"state": "the arriving gas", "is": "a molecule of CF₄", "lengths_Å": {"F82–C81": 1.32}, "bonded_neighbours_Å": {"C81": "F83 1.32, F82 1.32, F85 1.32, F84 1.32", "F82": "C81 1.32"}, "loewdin_charges_e": {"C81": 1.2, "F82": -0.23, "mean of all atoms": 0.06}, "homo_lumo_gap_eV": {"r²SCAN+rVV10": 10.81}}, {"state": "the path's start", "is": "a minimum", "energy_eV": -0.19, "lengths_Å": {"F82–C81": 1.33, "Si73–F82": 3.46, "Ni65–C81": 4.59}, "bonded_neighbours_Å": {"Ni65": "Si57 2.27, Si78 2.33, Si73 2.34, Si61 2.35, Si74 2.62", "Si73": "Ni71 2.22, Ni65 2.34, Ni49 2.35, Ni53 2.35, Si61 2.45", "C81": "F85 1.32, F83 1.32, F82 1.33, F84 1.33", "F82": "C81 1.33"}, "loewdin_charges_e": {"Ni65": 0.56, "Si73": -0.29, "C81": 1.19, "F82": -0.23, "mean of all atoms": 0.12}, "work_function_eV": 4.7, "dipole_e_Å": 0.15}, {"state": "the saddle", "is": "a saddle", "energy_eV": 0.97, "lengths_Å": {"F82–C81": 1.77, "Si73–F82": 1.81, "Ni65–C81": 3.92}, "imaginary_wavenumber_per_cm": 679, "stiff_vibrations_per_cm": [1378, 1381], "bonded_neighbours_Å": {"Ni65": "Si57 2.25, Si61 2.33, Si78 2.33, Si73 2.36, Si74 2.62", "Si73": "F82 1.81, Ni71 2.23, Ni49 2.34, Ni65 2.36, Ni53 2.39, Si61 2.46", "C81": "F85 1.29, F84 1.29, F83 1.29, F82 1.77", "F82": "C81 1.77, Si73 1.81"}, "loewdin_charges_e": {"Ni65": 0.53, "Si73": 0.04, "C81": 1.07, "F82": -0.36, "mean of all atoms": 0.12}, "moments_muB": {"cell": -0.28, "Ni65": 0.0, "Si73": -0.02, "C81": -0.16, "F82": -0.03}, "work_function_eV": 3.96, "dipole_e_Å": 0.62}, {"state": "the path's end", "is": "a minimum", "energy_eV": -1.77, "lengths_Å": {"F82–C81": 3.04, "Si73–F82": 1.6, "Ni65–C81": 1.95}, "bonded_neighbours_Å": {"Ni65": "C81 1.95, Si78 2.32, Si57 2.38, Si74 2.49, Si61 2.52, Si73 2.56", "Si73": "F82 1.60, Ni71 2.26, Ni49 2.34, Ni53 2.41, Ni65 2.56, Si61 2.48", "C81": "F83 1.35, F85 1.36, F84 1.40, Ni65 1.95", "F82": "Si73 1.60"}, "loewdin_charges_e": {"Ni65": 0.65, "Si73": 0.34, "C81": 0.55, "F82": -0.46, "mean of all atoms": 0.12}, "work_function_eV": 5.35, "dipole_e_Å": -0.25}]}, "structures": {"about": "Positions in Å of the reacting groups and the atoms that hold them, with the vacuum along +z. The minima and saddles are r²SCAN+rVV10's. The slab is periodic in its plane, so two bonded atoms may be printed a cell apart.", "the path's start": "Ni49 -0.01 1.67 11.25; Ni53 2.54 1.10 11.25; Si57 0.87 5.16 10.91; Si61 3.50 3.32 11.16; Ni65 2.46 4.94 12.51; Ni71 -0.13 4.20 12.60; Si73 1.57 2.78 12.58; Si74 1.72 7.45 12.58; Si78 4.26 6.42 12.59; C81 2.99 2.21 16.16; F82 2.14 1.32 15.67; F83 3.41 1.80 17.35; F84 4.02 2.32 15.34; F85 2.38 3.38 16.28", "the saddle": "Ni49 0.00 1.66 11.29; Ni53 2.54 1.09 11.21; Si57 0.87 5.18 10.89; Si61 3.49 3.29 11.18; Ni65 2.45 4.93 12.47; Ni71 -0.12 4.20 12.58; Si73 1.57 2.75 12.63; Si74 1.72 7.44 12.57; Si78 4.25 6.41 12.57; C81 2.73 2.74 15.71; F82 1.93 2.08 14.28; F83 2.44 1.86 16.60; F84 3.97 2.79 15.40; F85 2.18 3.89 15.90", "the path's end": "Ni49 0.01 1.67 11.27; Ni53 2.55 1.09 11.17; Si57 0.89 5.16 10.94; Si61 3.46 3.33 11.23; Ni65 2.45 5.09 12.73; Ni71 -0.10 4.21 12.62; Si73 1.57 2.68 12.69; Si74 1.69 7.46 12.59; Si78 4.28 6.51 12.49; C81 2.78 4.89 14.65; F82 1.91 2.03 14.11; F83 1.76 4.41 15.39; F84 3.84 4.00 14.86; F85 3.17 6.03 15.29"}, "notes_on_the_results": {"doubts": ["This five-layer slab takes a (1×2) distortion of up to 0.5 Å, which is calculated and not a measured one, and an adsorbate can change it."]}, "run_times": ["search for the step's paths with the learned potential PET-MAD and D3(BJ) (85 atoms): 1,960 s on 16 vCPUs (Intel Xeon).", "starts for a second search with the learned potential PET-MAD and D3(BJ) (85 atoms): 543 s on 8 vCPUs (AMD EPYC).", "searches for saddles and their ends with a learned potential, and not DFT (85 atoms): 177 s on one shared H100.", "r²SCAN+rVV10 relaxation, with the learned potential PET-MAD choosing the steps, 6 runs (80 to 85 atoms): 149 to 926 s each on 16 vCPUs (AMD EPYC, AMD EPYC 9755, Intel Xeon).", "r²SCAN+rVV10 single point, with a search for lower electronic states, 12 runs (80 to 85 atoms): 473 to 1,903 s each on 16 vCPUs (AMD EPYC, AMD EPYC 9755, Intel Xeon).", "r²SCAN+rVV10 relaxation of a molecule in the DFT code, with the learned potential PET-MAD choosing the steps (5 atoms): 15 s on 8 vCPUs (AMD EPYC).", "r²SCAN+rVV10 single point of a molecule in the DFT code, with a search for lower electronic states, 2 runs (5 atoms): 16 to 19 s each on 8 vCPUs (AMD EPYC).", "r²SCAN+rVV10 search for saddles and their ends in the DFT code, with the learned potential PET-MAD choosing the steps, 2 runs (85 atoms): 11,135 to 14,957 s each on 16 vCPUs (Intel Xeon).", "rev-vdW-DF2 single point, with a search for lower electronic states, 2 runs (80 to 85 atoms): 501 to 519 s each on 16 vCPUs (AMD EPYC 9755, Intel Xeon).", "RPBE single point, with a search for lower electronic states, 2 runs (80 to 85 atoms): 330 to 468 s each on 16 vCPUs (AMD EPYC, AMD EPYC 9755).", "r²SCAN+rVV10 single point, with a search for lower electronic states, 2 runs (80 to 85 atoms): 934 to 1,044 s each on 32 vCPUs (AMD EPYC, Intel Xeon 6975P-C).", "rev-vdW-DF2 single point of a molecule in the DFT code, with a search for lower electronic states (5 atoms): 10 s on 8 vCPUs (AMD EPYC).", "RPBE single point of a molecule in the DFT code, with a search for lower electronic states (5 atoms): 5 s on 8 vCPUs (AMD EPYC).", "rev-vdW-DF2 single points on 3 structures in the DFT code, with a search for lower electronic states (85 atoms): 3,680 s on 16 vCPUs (Intel Xeon).", "RPBE single points on 3 structures in the DFT code, with a search for lower electronic states (85 atoms): 1,029 s on 16 vCPUs (AMD EPYC).", "r²SCAN+rVV10 single points on 3 structures in the DFT code, with a search for lower electronic states (85 atoms): 5,442 s on 60 vCPUs (Intel Xeon).", "r²SCAN+rVV10 force constants by finite differences in the DFT code, 4 runs (80 to 85 atoms): 2,569 to 8,108 s each on 16 vCPUs (AMD EPYC, Intel Xeon, Intel Xeon 6975P-C).", "r²SCAN+rVV10 force constants by finite differences in the DFT code (5 atoms): 65 s on 8 vCPUs (AMD EPYC)."]}